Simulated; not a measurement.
{"formula": "C8H17BrN2", "space_group": "P2_1", "property": "refractive index and optical absorption", "method": {"name": "r²SCAN+rVV10 by independent particles, moved to HSE06's gap, without excitons, local fields, phonons or spin–orbit coupling", "program": "dft", "known_error": "In our tests on three crystals of molecules or rare-gas atoms the refractive index was 6 to 9% too high, partly because their relaxed cells are denser than the measured ones."}, "notes": ["The onsets rest on HSE06's gap, which is too narrow in such crystals, and leave out excitons, which lower a real edge and so take back much of that error, or reverse it. In our two tests, that gap lay 0.3 and 0.4 eV above the measured edge of absorption.", "Coordinates of k are in the reciprocal axes of the conventional cell.", "The remaining notes are on the crystal's structure and ground state.", "In a crystal of molecules, the gap in r²SCAN+rVV10 was typically 35 to 45% narrower than by G₀W₀ in our tests."], "values": {"refractive_index_at_long_wavelengths": 1.65, "electronic_permittivity": 2.72, "refractive_index_at_589_nm": 1.67, "birefringence_at_long_wavelengths": 0.004, "birefringence_at_589_nm": 0.004, "abbe_number": 52, "onset_of_direct_absorption_at_1_per_μm_eV": 6.15, "onset_above_band_gap_eV": 0.06, "onset_of_direct_absorption_at_10_per_μm_eV": 6.39, "direct_absorption_at_589_nm_per_μm": 0, "efficiency_of_an_ideal_solar_cell_0.5_μm_thick_by_direct_absorption_percent": 0.0}, "structure": {"cell": {"a": 6.705, "b": 11.065, "c": 6.657, "beta": 109.99}, "sites": [["C", "2a", 0.0076, 0, 0.3755], ["C", "2a", 0.0057, 0.3301, 0.8651], ["C", "2a", 0.0619, 0.2392, 0.718], ["C", "2a", 0.121, 0.4128, 0.5367], ["C", "2a", 0.2048, 0.8051, 0.6009], ["C", "2a", 0.2244, 0.0034, 0.1389], ["C", "2a", 0.3087, 0.8622, 0.4498], ["C", "2a", 0.3303, 0.118, 0.2476], ["H", "2a", 0.039, 0.6594, 0.3015], ["H", "2a", 0.0838, 0.7872, 0.0448], ["H", "2a", 0.122, 0.0529, 0.5002], ["H", "2a", 0.0933, 0.5596, 0.7482], ["H", "2a", 0.0886, 0.0239, -0.004], ["H", "2a", 0.1298, 0.447, 0.3858], ["H", "2a", 0.1433, 0.3781, 0.9726], ["H", "2a", 0.228, 0.2115, 0.7867], ["H", "2a", 0.2182, 0.1807, 0.2782], ["H", "2a", 0.2337, 0.8612, 0.7431], ["H", "2a", 0.2741, 0.7166, 0.6533], ["H", "2a", 0.2834, 0.4048, 0.649], ["H", "2a", 0.3352, 0.9464, 0.0937], ["H", "2a", 0.3754, 0.7943, 0.3715], ["H", "2a", 0.402, 0.1601, 0.1406], ["H", "2a", 0.4278, 0.929, 0.5333], ["H", "2a", 0.4561, 0.1001, 0.3999], ["N", "2a", 0.0249, 0.2922, 0.506], ["N", "2a", 0.1361, 0.9255, 0.2742], ["Br", "2a", 0.3845, 0.5833, 0.142]], "relaxed_in": "r²SCAN+rVV10", "starting_structure": "a measured one from the Crystallography Open Database"}, "ground_state": {"method": "r²SCAN+rVV10", "program": "dft", "energy_above_hull_meV_per_atom": 142, "magnetic_order": "none"}, "notes_on_the_results": {"notes": ["Every transition is moved up by 0.95 eV, which makes the least direct gap 6.14 eV, as in HSE06. The band gap in HSE06 is 6.09 eV, and without phonons nothing is absorbed between the two.", "The transition across r²SCAN+rVV10's least direct gap, at the zone-boundary point k = (0, 0, 0.5), is weak: its Kane energy 2|p|²/m is 0.18 eV, as a mean over polarisations. The first transition at that point whose mean Kane energy is 1 eV or more lies 0.89 eV higher.", "Some polarisation reaches 1 per μm at 6.14 eV, and at 6.23 eV all of them do, a spread of 0.09 eV. The first polarisation lies at 10° from c and the last along b, 90° apart.", "Up to 13 eV, the mean ε₂, smoothed by 0.1 eV, has peaks of 1.6 at 6.9 eV, 1.2 at 7.8 eV and 1.9 at 9.2 eV."]}, "run_times": {"this_property": ["HSE06 single point with band energies (56 atoms, 12 k-points, bands at 7 k-points): 23 s on 16 vCPUs (AMD EPYC).", "r²SCAN+rVV10 single point with independent-particle optics (56 atoms, 48 k-points, 24-point k-mesh for the optics, 188 bands, k·p interpolation between the k-points): 45 s on 16 vCPUs (AMD EPYC).", "r²SCAN+rVV10 single point with independent-particle optics (56 atoms, 48 k-points, 1 k-point for the optics, 86 empty bands): 32 s on 16 vCPUs (AMD EPYC).", "Together these used 27 vCPU-minutes."]}}